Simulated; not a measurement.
{"formula": "MgCd7Te8", "space_group": "F-43m", "property": "lattice thermal conductivity", "of": {"temperature_K": 600}, "method": {"name": "the phonons' Boltzmann equation with three-phonon, four-phonon and isotope scattering, and wave-like tunnelling between branches, on forces from r²SCAN+rVV10", "program": "The DFT code, phono3py 4.13 and FourPhonon 1.3, with our own scripts for the force constants", "known_error": "In our tests near 300 K, some in PBEsol, crystals that were too anharmonic for this method or had imaginary modes came out at 0.3 to 4 times the measured value."}, "notes": ["The conductivity is the ordered model's. Scattering by disorder is left out, so the disordered alloy's may be several times lower, above all where it mixes unlike masses.", "Wavevectors q are in the reciprocal axes of the conventional cell.", "The values leave out spin–orbit coupling.", "The remaining notes are on the crystal's structure and ground state.", "The gap in r²SCAN+rVV10 is typically 20 to 30% too narrow, by our tests.", "With spin–orbit coupling a gap in r²SCAN+rVV10 is usually too narrow, so it needn't be nearer the real one than the gap without."], "caution": "Some of these results are doubtful; see the notes after them.", "values": {"conductivity_W_per_m_K": null}, "structure": {"cell": {"a": 13.013}, "sites": [["Mg", "4a", 0, 0, 0], ["Cd", "4b", 0.5, 0.5, 0.5], ["Cd", "24g", 0.0007, 0.25, 0.25], ["Te", "16e", 0.1236, 0.1236, 0.1236], ["Te", "16e", 0.625, 0.625, 0.625]], "relaxed_in": "r²SCAN+rVV10", "starting_structure": "an ordered model of a disordered alloy, made by putting other elements into a structure from the Materials Project or the Crystallography Open Database and relaxing it with the learned potential PET-OMat"}, "ground_state": {"method": "r²SCAN+rVV10", "program": "dft", "energy_above_hull_meV_per_atom": 1, "magnetic_order": "none"}, "notes_on_the_results": {"notes": ["The conductivity isn't settled, since in displacements as large as thermal motion's at 600 K the cubic forces are 33.7% of the harmonic ones, and we trust force constants of the lattice at rest only up to 30%. Its phonons' widths are on average 6.2% of their frequencies. The fitted force constants give no imaginary phonon.", "The mesh of phonons is too coarse for it. The solution itself came to 1.78 W/(m K), as a mean over directions. That and the figures below may be far off, and count as no values. In our tests, crystals that were too anharmonic mostly came out at 0.4 to 0.9 times their measured conductivities, but CuI at 4 times. The force constants were fitted to the forces in 54 randomly displaced supercells, with Born charges found by perturbation theory with r²SCAN.", "The heat capacity is 1.19 MJ/(m³ K). In displacements as large as classical thermal motion's, the cubic forces are 34% of the harmonic ones. The strongest bonds set that figure, which says little of a loosely held atom. Over all the modes, most of which carry little heat, the phonons' widths are on average 6.2% of their frequencies, and would be 3.0% without four-phonon scattering. Four-phonon collisions make 45% of the scattering of those that carry the heat.", "Half of the heat is carried by phonons below 23 cm⁻¹, and nine tenths below 49, in a spectrum that reaches 257 and whose widest gap runs from 162 to 245. Half is carried by free paths of over 73 nm, in modes that hold 0.55% of the heat capacity. Half is carried by phonons that are faster than 1.5 km/s, and half by those that live longer than 50 ps. These medians follow whichever modes still carry the heat, so more scattering can raise them.", "By frequency, in steps of 10 cm⁻¹ from zero, the shares of the heat are 9, 25, 40, 10, 6, 2, 2 and 0%, with 5% above 80. By branch, counted from the lowest at each wavevector, the first 6 carry 23, 25, 26, 2, 0 and 1%, and the other 42 together 22%.", "These are the 8 modes with the largest shares of the heat on this mesh of 343 wavevectors, each with its number of equivalent wavevectors, its frequency, speed and lifetime, and their joint share: branch 3 at q = (1/7, 1/7, 1/7), ×8, 23 cm⁻¹, 3.4 km/s, 64 ps, 15.1%; branch 3 at q = (2/7, 0, 0), ×6, 22 cm⁻¹, 3.0 km/s, 72 ps, 9.2%; branch 2 at q = (3/7, 1/7, 1/7), ×24, 19 cm⁻¹, 1.5 km/s, 54 ps, 5.3%; branch 2 at q = (1/7, 1/7, 1/7), ×8, 9 cm⁻¹, 1.3 km/s, 130 ps, 4.5%; branch 1 at q = (1/7, 1/7, 1/7), ×8, 9 cm⁻¹, 1.3 km/s, 130 ps, 4.5%; branch 1 at q = (3/7, 1/7, 1/7), ×24, 19 cm⁻¹, 1.4 km/s, 50 ps, 4.1%; branch 1 at q = (2/7, 0, 0), ×6, 12 cm⁻¹, 1.6 km/s, 110 ps, 4.0%; branch 2 at q = (2/7, 0, 0), ×6, 12 cm⁻¹, 1.6 km/s, 110 ps, 4.0%. The modes nearest Γ also stand for the longer waves that the mesh misses, so their shares, and those of the lowest frequencies, depend on the mesh. The four-phonon rates are sampled at random, so the lifetime and share of a mode that is scattered mostly that way can be far off.", "It would be 95% higher without four-phonon scattering, 1% higher with one isotope of each element, and the same by relaxation times, which treat every collision as resisting the flow. The rise without four-phonon scattering is more than those collisions' share suggests, partly since it rests on modes with little other scattering, which are sampled coarsely. Tunnelling between modes gives 11% of it, or 0.19 W/(m K), which is left out of the shares of the heat above. Tunnelling isn't calculated again for any figure in grains, with one isotope or without four-phonon scattering. Our own correction for the longest sound waves, which phono3py's mesh samples poorly, gives 17% of the conductivity. In grains of 100 nm, whose walls scatter every phonon, it is 1.08 W/(m K), or 61% as much.", "At 600 K its phonons are strongly damped. Heat then also shifts their frequencies, which is left out, and can change the value by a third or more. This cell is nearly made up of copies of a smaller one, whose branches it folds together, so tunnelling's share isn't settled. In our test, on structures that a learned potential relaxed and with its forces, practically pure MgO, Si and AlN in cells of 16 to 64 atoms got 11 to 25% less conductivity than in their own cells, and up to 22% of it counted as tunnelling, against under 1%.", "A separate calculation of its harmonic spectrum, by frozen waves, found no imaginary mode at its own wavevectors.", "The remaining notes are on the crystal's structure and ground state.", "The ground state's band edges weren't searched for again with spin–orbit coupling, so its gap with that may be too wide."]}, "run_times": {"this_property": ["Drawing of randomly displaced supercells: 2 s on 4 vCPUs (AMD EPYC).", "r²SCAN+rVV10 single point, 58 runs: from 13 s (48 atoms, 4 k-points) to 79 s (80 atoms, 9 k-points) on 16 vCPUs (AMD EPYC), summing to 24 min.", "r²SCAN DFPT permittivity and Born charges with their ground state (16 atoms, 4×4×4 k-mesh, 4×4×4 k-mesh for the density and further k-points of its own for the field's response): 8.3 min on 4 vCPUs (Intel Xeon Platinum 8375C).", "phono3py and FourPhonon, phonon Boltzmann transport with three-phonon scattering and randomly sampled four-phonon processes, after a fit of force constants to given forces (16 atoms, 343 three-phonon q-points): 40 s on 16 vCPUs (AMD EPYC).", "Together these used 7.1 vCPU-hours."]}}